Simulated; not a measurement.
{"formula": "Zr3Ir6Si5", "space_group": "Pmmn", "property": "Mössbauer parameters", "of": {"nucleus": "193Ir"}, "method": {"name": "r²SCAN", "program": "dft", "known_error": "These runs use's own PAW data, which differ from the ground state's."}, "notes": ["Spin–orbit coupling is left out, which can move the gradients at and beside Ir. In our tests it moved some heavy elements' by next to nothing, and Bi's in Bi₂Se₃ by over half."], "values": {"sites": {"Ir1": {"isomer_shift_mm_per_s": 0.77, "quadrupole_splitting_mm_per_s": -3.31, "Vzz_1e21_V_per_m2": -19.6, "asymmetry": 0.77, "Vzz_axis": "along b"}, "Ir2": {"isomer_shift_mm_per_s": -0.02, "quadrupole_splitting_mm_per_s": -0.87, "Vzz_1e21_V_per_m2": -5.62, "asymmetry": 0.1, "Vzz_axis": "along c"}, "Ir3": {"isomer_shift_mm_per_s": 0.01, "quadrupole_splitting_mm_per_s": -1.03, "Vzz_1e21_V_per_m2": -6.31, "asymmetry": 0.59, "Vzz_axis": "at 58° to its shortest bond (to Si)"}, "Ir4": {"isomer_shift_mm_per_s": 0.28, "quadrupole_splitting_mm_per_s": -1.73, "Vzz_1e21_V_per_m2": -10.5, "asymmetry": 0.67, "Vzz_axis": "at 46° to its shortest bond (to Si)"}}, "mean_isomer_shift_mm_per_s": 0.22}, "structure": {"origin_choice": 2, "cell": {"a": 3.957, "b": 12.053, "c": 9.217}, "sites": [["Zr", "2a", 0.25, 0.25, 0.242], ["Zr", "4e", 0.25, 0.5868, 0.2536], ["Ir", "2b", 0.25, 0.75, 0.0318], ["Ir", "2b", 0.25, 0.75, 0.5156], ["Ir", "4e", 0.25, 0.0833, 0.4941], ["Ir", "4e", 0.25, 0.5501, 0.9035], ["Si", "2a", 0.25, 0.25, 0.6368], ["Si", "4e", 0.25, 0.1352, 0.9756], ["Si", "4e", 0.25, 0.5801, 0.654]], "relaxed_in": "r²SCAN", "starting_structure": "a calculated one from the Alexandria database"}, "ground_state": {"method": "r²SCAN", "program": "dft", "energy_above_hull_meV_per_atom": 42, "magnetic_order": "none"}, "notes_on_the_results": {"notes": ["The parameters are for atoms at rest. Velocities are for the γ ray of 73 keV. The splitting has the sign of eQVzz, for the ground level's tabulated quadrupole moment Q of +751 mb (Stone, IAEA, INDC(NDS)-0833, 2021). A site's number counts its element's sites in the structure's order.", "By Löwdin's projections in the DFT code, Ir1's d orbitals hold 8.07 electrons, and dxy + dx²−y² − (dxz + dyz)/2 − dz² is +0.14, with z along the axis of Vzz; Ir3's d orbitals hold 8.07 electrons, and dxy + dx²−y² − (dxz + dyz)/2 − dz² is −0.11, with z along the axis of Vzz; Ir4's d orbitals hold 8.09 electrons, and dxy + dx²−y² − (dxz + dyz)/2 − dz² is +0.09, with z along the axis of Vzz. These counts move charge from anions to cations, so they compare only between sites with like neighbours, and to about 0.03 electron. A positive imbalance makes Vzz more positive, but uneven p orbitals, which aren't counted, often outweigh it.", "The isomer shift is against Ir metal, from the density at the nucleus by a straight line that is fitted to the measured shifts of 7 sites. So few sites make the known error itself unsure, and five of them are complex ions, which we calculated in salts of our own choice."]}, "run_times": {"this_property": ["r²SCAN single point with electric field gradients (28 atoms, 216 k-points): 3.9 min on 4 vCPUs (Intel Xeon).", "r²SCAN single point with electric field gradients on a coarser k-mesh as a check (28 atoms, 144 k-points): 98 s on 4 vCPUs (Intel Xeon).", "r²SCAN single point (28 atoms, 192 k-points): 33 s on 16 vCPUs (Intel Xeon).", "Together these used 31 vCPU-minutes."]}}